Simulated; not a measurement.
{"property": "migration barrier of a dopant or an impurity", "host": "ZrO2", "host_structure": "monoclinic", "guest": "Hf", "defect": "interstitial Hf", "charge": 2, "unpaired_electrons": 0, "choice_of_charge": "A rough first look in r²SCAN tried the charges +4, +3 and +2. This one was taken as the lowest of those over part of the gap. It needn't be the stable one at a given Fermi level.", "definition": "The highest point of the lowest path that was found on which the guest can travel without end in at least one direction, counted from the defect's lowest form (a form is a relaxed local minimum), at a fixed charge and spin. As for diffusion in equilibrium, the path needn't pass through that form, though a guest that starts there has to get out of it first. The guest may take a host atom's site while that atom stays beside it (within 3.3 Å for the lowest form, unless the path has a lower one, and about 4.7 Å on the way, or 0.3 Å more in the larger cell). It leaves out the energy to form the defect, and any trapping at others.", "method": "Plane-wave PAW DFT in our DFT code, on the host's r²SCAN lattice, with the supercell fixed and all atoms free. Forms were relaxed from many starts and joined by climbing-image elastic bands, in r²SCAN at 420 eV, in 96 sites with one mean-value k-point. The search then went on from its low forms and hops in 240 sites with the Γ point. In all it took 464 relaxations and 366 bands in r²SCAN. r²SCAN's barrier is from single points on the deciding structures, at 520 eV with one mean-value k-point. HSE06's adds to each of those the change from r²SCAN to HSE06 in the 96-site cell, where both relaxed the forms and the bands. HSE06 had no search of its own. The barrier has no spin polarisation. Single points at 420 eV, with the searches' k-points, then tested the lowest form and the highest saddle against r²SCAN's triplet and, if that lay under 2.5 eV above, against a start with opposite spins. Warnings about magnetism can come from those. A charged cell has a uniform background, and no correction, which would nearly cancel in a barrier. There is no zero-point, thermal, spin–orbit or added dispersion term.", "known_errors": "Against measured barriers of interstitials, r²SCAN missed 13 in covalent semiconductors, mostly silicon, by 0.11 eV on average (at worst 0.75 too low); 5 of H, Li and He in TiO₂, SnO₂ and In₂O₃ by 0.42 eV on average (at worst 1.15 too low); and 10 loosely measured ones, most in nitrides, by 0.43 eV on average (at worst 1.15 too low). HSE06 did about as well. None was of a halogen or in HfO₂, ZrO₂ or Al₂O₃, and a measured barrier can include trapping or be along a harder direction. The search can miss a lower form or path. A second one, with other random starts and twice the effort, moved 3 of 97 barriers by over 0.1 eV. VASP, on the same structures, came within 0.02 eV of 18 r²SCAN barriers of closed-shell defects in hosts with a gap, on average, and 0.11 at worst.", "migration_barrier_eV": {"r2SCAN": 2.44, "HSE06": 2.46}, "r2SCAN_barrier_is_for_travel": "along [1 0 0]", "directions": {"about": "These are r²SCAN's as relaxed, and those by extent count from form A. Directions and planes are in the conventional cell, and stand for their equivalents, which together may span more dimensions than one path does. All but the lowest had a lighter search, and so are upper bounds.", "r2SCAN_barriers_by_extent_of_travel_eV": {"along [1 0 0]": 2.44, "within the (0 1 0) plane": 2.55, "in all three dimensions": 2.85}, "if_it_never_rests_on_a_host_site": {"r2SCAN_barrier_eV": 4.09, "from_a_form_whose_r2SCAN_energy_is_eV": 0.39, "which_is": "Hf between the sites. Nearest to the guest are 4 O at 2.02 to 2.10 Å and 2 O at 2.42 to 2.44 Å."}}, "path": {"about": "Structures and energies here are r²SCAN's as relaxed, before the final single points, and energies count from form A. A letter stands for all of a form's copies by symmetry, and a hop may be taken either way. Up to five of the lowest forms are listed, with those on the path. Other atoms than those named may lie well off their sites.", "forms": {"A": {"r2SCAN_energy_eV": 0.0, "is": "Hf on a site of Zr, with a displaced Zr atom 3.2 Å from it. Nearest to the guest are 7 O at 2.01 to 2.42 Å."}, "B": {"r2SCAN_energy_eV": 0.01, "is": "Hf on a site of Zr, with a displaced Zr atom 3.0 Å from it. Nearest to the guest are 7 O at 2.00 to 2.29 Å."}, "C": {"r2SCAN_energy_eV": 0.04, "is": "Hf on a site of Zr, with a displaced Zr atom 3.1 Å from it. Nearest to the guest are 7 O at 2.03 to 2.29 Å."}, "D": {"r2SCAN_energy_eV": 0.04, "is": "Hf on a site of Zr, with a displaced Zr atom 2.9 Å from it. Nearest to the guest are 7 O at 2.03 to 2.28 Å."}, "E": {"r2SCAN_energy_eV": 0.06, "is": "Hf on a site of Zr, with a displaced Zr atom 2.9 Å from it. Nearest to the guest are 7 O at 2.05 to 2.27 Å."}, "F": {"r2SCAN_energy_eV": 0.19, "is": "Hf 0.4 Å from a site of Zr, with a displaced Zr atom 2.6 Å from it. Nearest to the guest are 7 O at 2.03 to 2.31 Å."}, "G": {"r2SCAN_energy_eV": 0.39, "is": "Hf between the sites. Nearest to the guest are 5 O at 2.10 to 2.15 Å, 2 O at 2.42 to 2.45 Å and 1 Zr at 2.57 Å."}, "H": {"r2SCAN_energy_eV": 1.55, "is": "Hf 0.3 Å from a site of Zr, with a displaced Zr atom 2.9 Å from it. Nearest to the guest are 6 O at 2.01 to 2.27 Å and 1 O at 2.47 Å."}, "I": {"r2SCAN_energy_eV": 1.56, "is": "Hf between the sites, with a displaced Zr atom 3.2 Å from it. Nearest to the guest are 5 O at 1.95 to 2.14 Å and 1 O at 2.37 Å."}, "J": {"r2SCAN_energy_eV": 1.91, "is": "Hf between the sites. Nearest to the guest are 7 O at 2.06 to 2.46 Å."}}, "hops": [{"hop": 1, "between": ["H", "A"], "largest_moves": "Zr by 2.0 Å", "r2SCAN_energies_along_it_eV": [1.55, 1.85, 2.26, 1.47, 0.58, 0.08, 0.0]}, {"hop": 2, "between": ["F", "H"], "largest_moves": "Zr by 1.5 Å and Zr by 1.1 Å", "r2SCAN_energies_along_it_eV": [0.19, 0.46, 1.1, 1.35, 1.67, 1.81, 1.55]}, {"hop": 3, "between": ["F", "E"], "largest_moves": "Zr by 1.3 Å", "r2SCAN_energies_along_it_eV": [0.19, 0.23, 0.18, 0.13, 0.06]}, {"hop": 4, "between": ["E", "J"], "largest_moves": "Hf by 2.0 Å and Zr by 1.4 Å", "r2SCAN_energies_along_it_eV": [0.06, 0.17, 0.43, 1.56, 2.4, 2.13, 1.91]}, {"hop": 5, "between": ["G", "J"], "largest_moves": "Zr by 1.5 Å and Hf by 1.1 Å", "r2SCAN_energies_along_it_eV": [0.39, 0.91, 1.56, 1.94, 2.11, 2.0, 1.91]}, {"hop": 6, "between": ["I", "G"], "largest_moves": "Zr by 2.0 Å and Hf by 1.3 Å", "r2SCAN_energies_along_it_eV": [1.56, 1.84, 2.44, 1.91, 0.82, 0.43, 0.39, 0.41, 0.39], "is_the_highest": true, "its_moments_or_occupations_change_on_the_way": true}, {"hop": 7, "between": ["I", "A"], "largest_moves": "Hf by 1.5 Å and Zr by 1.1 Å", "r2SCAN_energies_along_it_eV": [1.56, 2.05, 1.81, 1.47, 1.05, 0.21, 0.0]}], "a_sequence_of_hops_that_repeats": [1, 2, 3, 4, 5, 6, 7], "at_the_highest_saddle": "Nearest to the guest are 5 O at 1.93 to 2.21 Å."}, "other_spins_with_energies_over_this_lowest_form": [{"unpaired_electrons": 2, "lowest_form_eV": {"HSE06": 0.12}, "top_of_its_path_eV": {"HSE06": 2.87}}], "r2SCAN_as_relaxed_by_sites_in_the_supercell_eV": {"96": 2.57, "240": 2.44, "96, for the larger cell's form and saddle": 2.57}, "structures": {"about": "The cells are the host's r²SCAN ones. The atoms are those within 4.5 Å of the guest, in Å from it, as r²SCAN relaxed them. The saddle needn't lie beside the lowest form.", "space_group": "P2_1/c (14)", "conventional_cell_ang": [[5.154, 0.0, 0.0], [0.0, 5.226, 0.0], [-0.872, 0.0, 5.259]], "supercell_ang": [[-3.41, 10.451, -10.518], [3.41, 10.451, 10.518], [14.59, 0.0, 5.259]], "lowest_form": ["Hf 0.00 0.00 0.00", "O 1.66 -1.10 0.30", "O 1.11 1.51 -0.74", "O 0.60 0.66 1.89", "O -0.86 -1.36 -1.41", "O -1.84 0.93 0.70", "O -1.17 -1.60 1.22", "O -1.24 1.15 -1.74", "Zr -2.97 -0.07 -1.24", "Zr 2.42 -0.43 2.22", "Zr 0.40 2.20 -2.66", "Zr -0.46 2.22 2.68", "Zr -2.73 -0.48 2.23", "Zr -2.27 -2.77 -0.39", "Zr -2.28 2.75 -0.44", "O 2.10 -1.94 -2.34", "O 1.23 -1.93 2.92", "O 1.56 0.65 -3.37", "Zr -1.62 -0.44 -3.39", "O 3.50 1.13 0.99", "O -3.61 -1.30 0.37", "Zr 2.86 2.61 -0.43", "Zr 2.87 -2.61 -0.42", "O 1.11 -3.68 -0.70", "O -1.17 3.60 1.21", "Zr -0.48 -3.06 2.64", "Zr 0.41 -3.08 -2.64", "O -0.71 3.79 -1.43", "O -2.06 1.06 3.56", "O -3.07 -1.90 -2.34", "O 3.95 1.05 -1.64", "O -1.60 -1.48 3.85", "O 3.98 -1.55 1.23", "O 1.67 4.12 0.28", "O -0.14 -1.66 -4.15", "O -4.12 1.61 -0.68"], "highest_saddle": ["Hf 0.00 0.00 0.00", "O 0.84 -0.84 1.53", "O 0.17 1.91 0.52", "O -1.70 -1.30 -0.27", "O 0.51 0.85 -1.96", "O 1.04 -1.63 -1.06", "O -2.10 1.31 -0.56", "Zr -2.56 0.23 1.11", "Zr 2.42 -0.15 -1.85", "Zr -0.59 2.61 -1.48", "Zr 1.98 -2.43 0.84", "Zr -0.62 -2.85 -1.43", "O 2.99 1.33 -0.40", "O -1.24 -1.31 -2.88", "O -0.29 0.96 3.28", "O 0.16 -3.43 0.52", "Zr -2.87 -0.20 -2.04", "Zr 1.93 2.92 0.82", "O -2.23 -1.25 2.58", "O 2.55 1.41 2.23", "O 3.46 -1.23 -0.20", "Zr 1.39 -0.10 3.46", "O -1.69 1.43 -3.11", "O 1.19 3.53 -1.18", "Zr -0.15 0.27 -4.07", "O -2.86 1.65 2.46", "O 1.59 -0.80 -3.71", "O 3.08 -1.31 2.45", "Zr -3.27 -2.53 0.77", "Zr 4.13 0.27 1.25", "O -1.66 4.05 -0.22", "O 0.27 -1.69 4.14", "O -4.03 -1.64 -1.12"]}, "warnings_in_any_run_including_those_set_aside": {"cutoff_below_recommended": "The cutoff of 420 eV is below the recommended 500 eV.", "changed_orbitals": "An atom's p, d or f electrons moved to other orbitals or atoms between two SCF runs.", "neb_electronic_states": "The barrier may be based on energies from two different electronic states.", "neb_end_point": "The last end point is at least 2.059 eV higher than another geometry on the same side of the energy maximum, so the barrier from this end point is underestimated.", "barrier_in_doubt": "The path is highest at an end point, so it has no barrier, to the accuracy of force_tolerance.", "lost_moment": "At the first end point: An atom or the cell lost its initial magnetic moment.", "changed_spin": "The magnetic moment of an atom or the cell changed by 0.2 Bohr magnetons between two SCF runs.", "gap_may_close": "At image 3: The band gap may be spurious or overestimated because this calculation uses exact exchange with too few k-points."}, "run_times": ["a first look at one charge, with several r²SCAN relaxations side by side, in our DFT code (97 atoms): 438 s on 16 vCPUs (AMD EPYC).", "a stretch of the search, which is many r²SCAN relaxations and elastic bands, in our DFT code, 20 runs (97 to 241 atoms): 1,619 to 6,961 s each on 16 vCPUs (AMD EPYC).", "r²SCAN single point, in our DFT code, 6 runs (97 atoms): 13 to 27 s each on 16 vCPUs (AMD EPYC).", "r²SCAN single point, at the higher cutoff and on the finer mesh, in our DFT code, 16 runs (241 atoms): 68 to 201 s each on 16 vCPUs (AMD EPYC).", "relaxations in r²SCAN and then in HSE06, in our DFT code, 6 runs (97 atoms): 121 to 276 s each on 16 vCPUs (AMD EPYC).", "elastic bands in r²SCAN and then in HSE06, with their ends' relaxations, in our DFT code, 10 runs (97 atoms): 780 to 2,375 s each on 16 vCPUs (AMD EPYC).", "HSE06 single point, in our DFT code, 2 runs (97 atoms): 103 to 141 s each on 16 vCPUs (AMD EPYC).", "r²SCAN single points that test a closed shell against spin-polarised states, in our DFT code (241 atoms): 236 s on 16 vCPUs (AMD EPYC).", "r²SCAN and HSE06 single points that test a closed shell against spin-polarised states, in our DFT code, 2 runs (97 atoms): 727 to 872 s each on 16 vCPUs (AMD EPYC)."]}